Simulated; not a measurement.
{"formula": "Ti5CuZn4", "space_group": "Pmma", "property": "electric field gradients and quadrupole couplings", "method": {"name": "r²SCAN", "program": "dft", "known_error": "In our tests on 74 crystals, none a known magnet or with a U, 83 quadrupole couplings lay typically 10% from the measured ones, but small ones can be far off, and in four salts with nearly degenerate d orbitals Fe's Mössbauer splittings were mostly 1.6 to 3 times too large."}, "notes": ["The gradients are for atoms at rest. Vzz is the tensor's principal value of largest size. A coupling is the size of eQVzz/h, for the isotope's tabulated quadrupole moment Q (Stone, IAEA, INDC(NDS)-0833, 2021). A site's number counts its element's sites in the structure's order.", "The gradients are those of the magnetic state, whose order, uneven filling of the orbitals or slight distortion can give a site a gradient or an asymmetry that the structure's symmetry forbids. Where it makes a site's atoms differ, the largest is given. An NQR line leaves out the hyperfine field of that order, which would split it.", "The remaining notes are on the crystal's structure and ground state.", "r²SCAN can give a metal moments that are too large, or that the real one lacks, and can choose the wrong order."], "caution": "The crystal's structure or ground state is in some doubt; see the notes after the results.", "values": {"sites": {"Ti1": {"Vzz_1e21_V_per_m2": -1.39, "asymmetry": 0.21, "isotope": "49Ti", "quadrupole_coupling_size_MHz": 8.31, "highest_NQR_line_MHz": 1.77}, "Ti2": {"Vzz_1e21_V_per_m2": -1.38, "asymmetry": 0.25, "isotope": "49Ti", "quadrupole_coupling_size_MHz": 8.27, "highest_NQR_line_MHz": 1.76}, "Ti3": {"Vzz_1e21_V_per_m2": -1.04, "asymmetry": 0.32, "isotope": "49Ti", "quadrupole_coupling_size_MHz": 6.2, "highest_NQR_line_MHz": 1.31}, "Cu": {"Vzz_1e21_V_per_m2": 1.35, "asymmetry": 0.31, "Vzz_axis": "along b (towards a neighbouring Zn)", "isotope": "63Cu", "quadrupole_coupling_size_MHz": 7.17, "highest_NQR_line_MHz": 3.64}, "Zn1": {"Vzz_1e21_V_per_m2": 1.95, "asymmetry": 0.53, "isotope": "67Zn", "quadrupole_coupling_size_MHz": 5.76, "highest_NQR_line_MHz": 1.65}, "Zn2": {"Vzz_1e21_V_per_m2": 1.61, "asymmetry": 0.47, "isotope": "67Zn", "quadrupole_coupling_size_MHz": 4.76, "highest_NQR_line_MHz": 1.37}}}, "structure": {"cell": {"a": 4.436, "b": 14.586, "c": 4.706}, "sites": [["Ti", "2e", 0.25, 0, 0.1809], ["Ti", "4k", 0.25, 0.2023, 0.1828], ["Ti", "4k", 0.25, 0.4055, 0.1881], ["Cu", "2f", 0.25, 0.5, 0.6686], ["Zn", "4k", 0.25, 0.1009, 0.6743], ["Zn", "4k", 0.25, 0.3042, 0.677]], "relaxed_in": "r²SCAN", "starting_structure": "a calculated one from the Alexandria database"}, "ground_state": {"method": "r²SCAN", "program": "dft", "energy_above_hull_meV_per_atom": 31, "magnetic_order": "antiferromagnetic", "kind_of_order_is_decided_in_this_method": false}, "notes_on_the_results": {"notes": ["By Löwdin's projections, Cu's d orbitals hold 9.65 electrons, and dxy + dx²−y² − (dxz + dyz)/2 − dz² is −0.03, with z along the axis of Vzz. These counts move charge from anions to cations, so they compare only between sites with like neighbours, and to about 0.03 electron. A positive imbalance makes Vzz more positive, but uneven p orbitals, which aren't counted, often outweigh it.", "At Ti1, Ti2, Ti3, Zn1 and Zn2, a coarser mesh of k-points may change the gradient by up to a quarter, or by 0.04 × 10²¹ V/m² where it is small.", "The remaining notes are on the crystal's structure and ground state.", "The crystal's relaxation began in space group P4/mmm with 10 atoms in the primitive cell, and didn't keep that symmetry.", "The magnetic order is undecided, since the lowest states are too close to rank with confidence.", "Against the structure on which the magnetic orders were first compared, the lowest one's relaxation strains the crystal by up to 3.0% and shifts atoms by up to 0.37 Å."]}, "run_times": {"this_property": ["r²SCAN single point with electric field gradients, 2 runs (40 atoms, spin-polarised): 69 s (84 k-points) and 2.4 min (180 k-points) on 16 vCPUs (AMD EPYC).", "r²SCAN single point (40 atoms, 144 k-points, spin-polarised): 3.9 min on 16 vCPUs (AMD EPYC).", "Together these used 2.0 vCPU-hours."]}}